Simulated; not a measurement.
{"formula": "NbPd3Zn2", "space_group": "P4/mmm", "property": "surface energy and work function", "of": {"face": "(0 0 1)", "terminations": ["half a plane of Zn, with Pd at 1.68 Å and Zn at 3.37 Å beneath it as cut", "half a plane of Zn, with Pd at 1.68 Å and Nb at 3.68 Å beneath it as cut"]}, "method": {"name": "r²SCAN on a slab", "program": "dft", "known_error": "In our r²SCAN tests, work functions were 0.2 eV too low on average and up to 0.7 (37 faces of 16 crystals), and five elements' mean surface energies within 21% of measurement; compounds' are untested."}, "notes": ["The surface stress is rough: in our test on one face of a metal, it went from 0.8 to 1.9 N/m with the mesh and the thickness.", "The cut leaves half of one plane on each side, and a face that ends in a whole plane can have very different values.", "The cut breaks 48.8 Pd–Zn (2.63 Å) and 12.2 Zn–Zn (2.86 Å) bonds per nm², for the two new faces together.", "The slab's two sides differ, so its energy and stress are their means, and any pair of numbers is in the order of the terminations.", "The slab is bare and stoichiometric. A learned potential (PET-OMat) chose its cut and starting positions, from which r²SCAN relaxed it, with its middle held. A reconstruction may have been missed, and no other thickness was tried."], "values": {"mean_surface_energy_J_per_m2": 1.72, "work_function_eV": [4.07, 4.18], "mean_tensile_surface_stress_averaged_over_directions_N_per_m": 0.7, "outer_atoms_move_out_from_slab_middle_A": [{"Zn": -0.24}, {"Zn": -0.18}]}, "structure": {"cell": {"a": 2.862, "c": 10.723}, "sites": [["Nb", "1a", 0, 0, 0], ["Pd", "1d", 0.5, 0.5, 0.5], ["Pd", "2h", 0.5, 0.5, 0.1861], ["Zn", "2g", 0, 0, 0.3429]], "relaxed_in": "r²SCAN", "starting_structure": "a calculated one from the Alexandria database", "slab": {"atoms": 12, "thickness_A": 10.7, "surface_cell": {"a": 2.86, "b": 5.72, "gamma": 90.0}}}, "ground_state": {"method": "r²SCAN", "program": "dft", "energy_above_hull_meV_per_atom": 6, "magnetic_order": "none"}, "notes_on_the_results": {"notes": ["Another cut of this face gives 1.62 J/m², as the mean of its two sides.", "Another cut of this face gives 1.74 J/m²."]}, "run_times": {"this_property": ["The learned potential PET-OMat, first guess at the structure, which DFT may not use (6 atoms): 11 s on 4 vCPUs (AMD EPYC).", "The learned potential PET-OMat, screening and relaxations of candidate slabs, 3 runs (at most 112 atoms): from 15 s (1 face) to 3.5 min (14 faces) on 16 vCPUs, summing to 4.7 min.", "r²SCAN relaxation in a fixed cell, 6 runs (cell with vacuum): from 14 s (12 atoms, 91 k-points, 4 steps) to 5.1 min (60 atoms, 26 k-points, 7 steps) on 16 vCPUs (Intel Xeon), summing to 9.9 min.", "r²SCAN relaxation in a fixed cell (6 atoms, 169 k-points, cell with vacuum, 4 steps): 25 s on 4 vCPUs (Intel Xeon).", "r²SCAN single point, 6 runs: from 25 s (12 atoms, 1,311 k-points) to 79 s (60 atoms, 57 k-points, cell with vacuum) on 16 vCPUs, summing to 5.9 min.", "r²SCAN single point, 6 runs: from 27 s (6 atoms, 2,527 k-points) to 95 s (12 atoms, 190 k-points, cell with vacuum) on 4 vCPUs (Intel Xeon), summing to 5.5 min.", "Together these used 5.9 vCPU-hours.", "These runs were for 7 cuts of its faces together."]}}